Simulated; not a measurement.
{"series": "Exchange of hydroxide, oxide or water for C₂H₂O₄, to give Ge(IV) with 2 × oxalate, at a net charge of q", "what_changes": "the net charge q, by protons", "about": "These values are gathered from the members' own records, and the series may have further members that aren't given here. A pair of members is compared in the methods that have both. The methods disagree on it if two put it in opposite orders, each by more than any stated margin, and it's otherwise too close to tell if one is within that margin. Signs are counted likewise. A percentage is null where the mean size is within the margin. Agreement between methods doesn't show that they're right.", "quantities": [{"quantity": "log₁₀ K of exchange, with 12 outer waters", "methods_and_checks": ["Single points in def2-TZVPD and SMD water, with any CCSD(T) in a local approximation (DLPNO) and near its basis limit, on B3LYP-D4's structures and vibrations of the lowest forms that a learned potential proposed, at 25 °C. Any CCSD(T) has ωB97M-V's outer waters. All methods share their arrangements, which scatter by about 6 kJ/mol a solute, so small differences between members may be chance. We found too few measured constants of this sort to check it. As a rough guide, this is the check of our binding constants. Against 553 binding constants that were measured, or follow from measured constants, ωB97M-V's values with 12 outer waters were 2.5 powers of ten off on average (50% of their mean size), with a mean error of +1.8."], "members": [{"member": "q = 0", "note": "[Ge(C₂O₄)(OH)₂(H₂O)₂] + C₂H₂O₄ ⇌ [Ge(C₂O₄)₂(H₂O)₂] + 2 H₂O.", "ωB97M-V": 5.9, "PBE0-D3(BJ)": 7.2, "r²SCAN-D4": 5.8, "CCSD(T)": 7.0}, {"member": "q = −1", "note": "[Ge(C₂O₄)(OH)₃(H₂O)]⁻ + C₂H₂O₄ ⇌ [Ge(C₂O₄)₂(OH)(H₂O)]⁻ + 2 H₂O.", "ωB97M-V": 5.1, "PBE0-D3(BJ)": 6.3, "r²SCAN-D4": 3.8, "CCSD(T)": 5.7}, {"member": "q = −2", "note": "[Ge(C₂O₄)(OH)₄]²⁻ + C₂H₂O₄ ⇌ [Ge(C₂O₄)₂(OH)₂]²⁻ + 2 H₂O.", "ωB97M-V": 11.5, "PBE0-D3(BJ)": 12.2, "r²SCAN-D4": 10.4, "CCSD(T)": 12.4}], "agreement": {"margin": 0.5, "all methods": {"on_each_member's_sign": {"agree": 3, "disagree": 0}, "on_each_pair's_order": {"agree": 3, "disagree": 0}}, "PBE0-D3(BJ) against ωB97M-V": {"on_each_member's_sign": {"agree": 3, "disagree": 0}, "on_each_pair's_order": {"agree": 3, "disagree": 0}, "mean_difference": 1.07, "mean_absolute_difference_as_percent_of_the_mean_size": 14.2, "mean_absolute_difference_in_changes_between_members_as_percent_of_their_mean_size": 9.4}, "r²SCAN-D4 against ωB97M-V": {"on_each_member's_sign": {"agree": 3, "disagree": 0}, "on_each_pair's_order": {"agree": 3, "disagree": 0}, "mean_difference": -0.833, "mean_absolute_difference_as_percent_of_the_mean_size": 11.1, "mean_absolute_difference_in_changes_between_members_as_percent_of_their_mean_size": 18.7}, "CCSD(T) against ωB97M-V": {"on_each_member's_sign": {"agree": 3, "disagree": 0}, "on_each_pair's_order": {"agree": 3, "disagree": 0}, "mean_difference": 0.867, "mean_absolute_difference_as_percent_of_the_mean_size": 11.6, "mean_absolute_difference_in_changes_between_members_as_percent_of_their_mean_size": 7.8}}}, {"quantity": "log₁₀ K of exchange, with no outer waters", "methods_and_checks": ["Single points in def2-TZVPD and SMD water, with any CCSD(T) in a local approximation (DLPNO) and near its basis limit, on B3LYP-D4's structures and vibrations of the lowest forms that a learned potential proposed, at 25 °C. Each species' form was chosen by ωB97M-V, allowing for outer waters, and so needn't be its lowest without them, or in another method. We found too few measured constants of this sort to check it. As a rough guide, this is the check of our binding constants. Against 553 binding constants that were measured, or follow from measured constants, ωB97M-V's values with no outer waters were 9.3 powers of ten off on average (185% of their mean size), with a mean error of +9.3."], "members": [{"member": "q = 0", "note": "[Ge(C₂O₄)(OH)₂(H₂O)₂] + C₂H₂O₄ ⇌ [Ge(C₂O₄)₂(H₂O)₂] + 2 H₂O.", "ωB97M-V": 3.2, "PBE0-D3(BJ)": 3.5, "r²SCAN-D4": 2.9, "LC-ωPBE-D3(BJ)": 4.2, "CCSD(T)": 4.3}, {"member": "q = −1", "note": "[Ge(C₂O₄)(OH)₃(H₂O)]⁻ + C₂H₂O₄ ⇌ [Ge(C₂O₄)₂(OH)(H₂O)]⁻ + 2 H₂O.", "ωB97M-V": 8.8, "PBE0-D3(BJ)": 9.2, "r²SCAN-D4": 8.6, "LC-ωPBE-D3(BJ)": 9.9, "CCSD(T)": 9.4}, {"member": "q = −2", "note": "[Ge(C₂O₄)(OH)₄]²⁻ + C₂H₂O₄ ⇌ [Ge(C₂O₄)₂(OH)₂]²⁻ + 2 H₂O.", "ωB97M-V": 17.0, "PBE0-D3(BJ)": 17.5, "r²SCAN-D4": 16.7, "LC-ωPBE-D3(BJ)": 18.1, "CCSD(T)": 17.8}], "agreement": {"margin": 0.5, "all methods": {"on_each_member's_sign": {"agree": 3, "disagree": 0}, "on_each_pair's_order": {"agree": 3, "disagree": 0}}, "PBE0-D3(BJ) against ωB97M-V": {"on_each_member's_sign": {"agree": 3, "disagree": 0}, "on_each_pair's_order": {"agree": 3, "disagree": 0}, "mean_difference": 0.4, "mean_absolute_difference_as_percent_of_the_mean_size": 4.1, "mean_absolute_difference_in_changes_between_members_as_percent_of_their_mean_size": 1.4}, "r²SCAN-D4 against ωB97M-V": {"on_each_member's_sign": {"agree": 3, "disagree": 0}, "on_each_pair's_order": {"agree": 3, "disagree": 0}, "mean_difference": -0.267, "mean_absolute_difference_as_percent_of_the_mean_size": 2.8, "mean_absolute_difference_in_changes_between_members_as_percent_of_their_mean_size": 0.7}, "LC-ωPBE-D3(BJ) against ωB97M-V": {"on_each_member's_sign": {"agree": 3, "disagree": 0}, "on_each_pair's_order": {"agree": 3, "disagree": 0}, "mean_difference": 1.07, "mean_absolute_difference_as_percent_of_the_mean_size": 11.0, "mean_absolute_difference_in_changes_between_members_as_percent_of_their_mean_size": 0.7}, "CCSD(T) against ωB97M-V": {"on_each_member's_sign": {"agree": 3, "disagree": 0}, "on_each_pair's_order": {"agree": 3, "disagree": 0}, "mean_difference": 0.833, "mean_absolute_difference_as_percent_of_the_mean_size": 8.6, "mean_absolute_difference_in_changes_between_members_as_percent_of_their_mean_size": 3.6}}}, {"quantity": "the product's shortest bond from the centre to that ligand, in Å", "methods_and_checks": ["B3LYP-D4 in C-PCM water, with no outer waters. Each species' form was chosen by ωB97M-V, allowing for outer waters, and so needn't be its lowest without them, or in another method."], "members": [{"member": "q = 0", "note": "In [Ge(C₂O₄)₂(H₂O)₂].", "B3LYP-D4": 1.865}, {"member": "q = −1", "note": "In [Ge(C₂O₄)₂(OH)(H₂O)]⁻.", "B3LYP-D4": 1.904}, {"member": "q = −2", "note": "In [Ge(C₂O₄)₂(OH)₂]²⁻.", "B3LYP-D4": 1.949}]}]}